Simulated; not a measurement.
{"material": "A free film of polar orthorhombic (Pca2₁) ZrO2 with (001) faces, 6 layers of cations thick, in a 1×2 cell, at its crystal's own lattice, with 1 × (O²⁻ added on the polarisation's positive face and O²⁻ taken off on its negative one) in the cell", "series": ["A free film of a compound in the phase polar orthorhombic (Pca2₁) with (001) faces, 6 layers of cations thick, in a 1×2 cell, at its crystal's own lattice, with 1 × (O²⁻ added on the polarisation's positive face and O²⁻ taken off on its negative one) in the cell. What changes is the compound.", "A free film of polar orthorhombic (Pca2₁) ZrO2 with (001) faces, in a 1×2 cell, at its crystal's own lattice, with 1 × (O²⁻ added on the polarisation's positive face and O²⁻ taken off on its negative one) in the cell. What changes is the thickness.", "A free film of polar orthorhombic (Pca2₁) ZrO2 with (001) faces, 6 layers of cations thick, in a 1×2 cell, at its crystal's own lattice. What changes is what cancels the polarisation's bound charge."], "method": "Plane-wave PAW DFT in VASP 6.6.1, with static nuclei and a 600 eV cutoff, on a neutral periodic film of Zr24O48 with 14 Å of vacuum and a dipole correction. It was cut from the crystal's r²SCAN+rVV10 structure (indexed on a cell of 5.273, 5.062 and 5.085 Å at 90.0°, 90.0° and 90.0°), with a face of 5.062 × 10.546 Å at 90.0°. Energies are on a 2×1 k-mesh that is shifted off Γ. Levels are on a 2×1 one with Γ, which can miss a band's edge, and so are HSE06's energies, as differences from r²SCAN+rVV10's. One-shot HSE06 is HSE06's energy and levels on r²SCAN+rVV10's orbitals, without self-consistency. There is no vibrational energy, substrate or electrode. The learned potential PET-MAD, with an electrostatic term of ours, relaxed 783 arrangements of a face on 1 cut of the crystal, with the inside held, and then 48 whole films. It also relaxed 14 starts made from the forms that like films take at another thickness or strain, in a smaller cell or in a like compound. This film comes from such a start. With steps from PET-MAD, r²SCAN+rVV10 relaxed 6 structures, and this is the lowest that keeps the phase. The others ended +0.07, +0.18, +0.27, +0.30 and -1.16 eV from it. No larger cell was searched, and no other phase unless this film or a like one fell into it. Its cations were cut only as they can be in the face's smallest cell. Every atom was free, with no symmetry. The other functionals' values are single points on that structure and on its crystal's. By our own marks, a film keeps its phase if at most a twentieth of its middle layers' bonds break, as few are new, and as vectors they lie within 0.35 Å of the crystal's on average. A bond that moves by over 1.2 Å counts as broken.", "known_errors": ["We have no measured energy for this sort of ending.", "The crystals' ionisation energies in HSE06, one-shot or self-consistent, against 9 from photoemission on oxides and GaN: 7% off on average (our mark is 10%), and 3 are too large in size; the changes between them are 71% off (mark 50%), and 24 of 27 go the right way. This missed our marks.", "A search with twice the effort, from another seed, found a lower form, by over 0.02 J/m², in 3 of 34 films with an ending or moved ions that keep their phase. The largest gain was 0.09 J/m², or 8% of their mean surface energy.", "The records give the forms so found, but a film with no such start may have missed as much.", "In PBEsol, Quantum ESPRESSO's energies for each area differ from VASP's by 1.1% on average, in 82 of our bare films.", "On average over the 319 of our bare ZrO2 films that had both, one-shot HSE06 differs from self-consistent HSE06 by 0.2% in the energy for each area, +0.05 eV (+0.6%) in the ionisation energy and +0.12 eV (+2.4%) in the gap."], "doubts": ["Some of these results are doubtful; see the notes after them."], "thickness_at_the_crystal's_density_nm": 1.53, "r²SCAN+rVV10_phase": "Of the 84 bonds that its middle has as cut, it has broken 0, and it has made 0 new. As vectors they lie 0.16 Å from the crystal's. The coordination there is 6.7. So it keeps its phase. It is only metastable, as another film that was found lies 1.16 eV a cell (48 meV per cation) lower in r²SCAN+rVV10, at the same lattice. Of the 84 bonds that that one's middle has as cut, it has broken 12, and it has made 5 new. As vectors they lie 0.54 Å from the crystal's. The coordination there is 6.5. So it has left its phase, as it was cut. Of the compound's crystals that we calculated, each turned and strained to fit, the nearest to its middle is tetragonal (P4₂/nmc), with the atoms a root-mean-square 0.43 Å off, and the next is monoclinic (P2₁/c), at 0.43 Å. That is no close fit.", "energies": {"about": "The film's energy over that of its crystal, for the area of its two faces, so it's their mean.", "surface_energy_J_per_m2": {"r²SCAN+rVV10": 2.108, "r²SCAN": 1.848, "PBEsol": 1.742, "LDA": 2.039, "one-shot HSE06": 1.71, "HSE06": 1.709, "spread_as_percent_of_the_main_value": 19}, "the_compound's_usual_phase": "monoclinic (P2₁/c)", "the_film's_energy_over_that_phase's_crystal_meV_per_cation": {"r²SCAN+rVV10": 620.1, "r²SCAN": 563.1, "PBEsol": 536.0, "LDA": 606.2, "one-shot HSE06": 537.1, "HSE06": 537.4}, "its_own_crystal's_part_of_that_meV_per_cation": {"r²SCAN+rVV10": 34.8, "r²SCAN": 50.0, "PBEsol": 52.3, "LDA": 40.1, "one-shot HSE06": 62.4, "HSE06": 62.7}, "energy_of_the_change_from_the_bare_film_eV": {"for": "each pair of charges", "r²SCAN+rVV10": 2.571, "r²SCAN": 2.81, "PBEsol": 2.458, "LDA": 2.276, "one-shot HSE06": 2.888, "HSE06": 2.891, "methods_agree_on_the_sign": "yes"}}, "r²SCAN+rVV10_stress": {"about": "The film's stress beyond its crystal's, as the mean of its two faces. It's positive where a face would shrink, and x is along the cell's first axis.", "surface_stress_N_per_m": {"xx": 0.03, "yy": 1.5, "xy": 0.52}}, "r²SCAN+rVV10_polarisation": {"the_crystal's_bound_charge_by_formal_charges": "1.82 e on each face of the cell (55 μC/cm²), positive on the bottom", "opposite_charge_of_the_moved_ions_e": 2, "cations'_mean_shift_against_the_anions_along_x_y_and_the_normal_A": {"in_the_crystal": [0.0, 0.0, -0.289], "in_the_film's_middle": [0.01, -0.006, -0.321]}, "about_that_shift": "The film's is the crystal's, plus the mean change in each middle cation's offset from the centre of the 8 anions that are its nearest in the unstrained crystal.", "that_shift_in_the_middle_along_the_crystal's_as_percent_of_it": 111}, "levels_eV": {"the_top's_vacuum_over_the_bottom's": {"r²SCAN+rVV10": 0.55, "r²SCAN": 0.55, "PBEsol": 0.51, "LDA": 0.52, "HSE06": 0.53}, "about_the_edges": "Against the vacuum beside each face. The film's own edges are its last filled and first empty levels, wherever in the film they lie. The crystal's edges are those of the bulk, placed by the mean potential at the middle layers' cations, so they leave out surface states and confinement.", "the_film's_own_edges": {"r²SCAN+rVV10": {"top": {"ionisation_energy": 7.95, "electron_affinity": 4.09}, "bottom": {"ionisation_energy": 7.41, "electron_affinity": 3.55}, "gap": 3.86}, "one-shot HSE06": {"top": {"ionisation_energy": 8.69, "electron_affinity": 3.65}, "bottom": {"ionisation_energy": 8.15, "electron_affinity": 3.1}, "gap": 5.04}, "HSE06": {"top": {"ionisation_energy": 8.68, "electron_affinity": 3.73}, "bottom": {"ionisation_energy": 8.14, "electron_affinity": 3.2}, "gap": 4.95}}, "the_crystal's_edges": {"r²SCAN+rVV10": {"top": {"ionisation_energy": 7.96, "electron_affinity": 3.57}, "bottom": {"ionisation_energy": 7.41, "electron_affinity": 3.03}, "gap": 4.38}, "one-shot HSE06": {"top": {"ionisation_energy": 8.7, "electron_affinity": 3.1}, "bottom": {"ionisation_energy": 8.16, "electron_affinity": 2.55}, "gap": 5.61}, "HSE06": {"top": {"ionisation_energy": 8.71, "electron_affinity": 3.21}, "bottom": {"ionisation_energy": 8.18, "electron_affinity": 2.67}, "gap": 5.5}}}, "r²SCAN+rVV10_structure": {"about": "Coordinations are Hoppe's effective ones, with their weighted bond lengths. An anion's charge is Bader's, with its hydrogens'. A face's anions are those down to 1.2 Å under its outer layer of cations.", "space_group_within_0.05_A": "P1", "its_cut_leaves_two_like_faces": false, "the_crystal": {"coordination": 6.8, "bond_A": 2.148, "bader_charge_e": 2.68, "anions": ["8 O on 3 cations at 2.12 Å, -1.33 e", "8 O on 4 cations at 2.19 Å, -1.35 e"]}, "layers_of_cations_from_the_top": {"coordination": [4.8, 6.2, 6.6, 6.8, 6.6, 4.8], "bond_A": [2.052, 2.14, 2.146, 2.155, 2.142, 2.046], "bader_charge_e": [2.58, 2.66, 2.68, 2.68, 2.67, 2.59]}, "spacings_between_them_A": [2.719, 2.551, 2.515, 2.508, 2.573], "their_changes_from_the_crystal's_percent": [7.0, 0.3, -1.1, -1.4, 1.2], "each_face's_anions_and_any_foreign_ones_inside": {"top": ["4 O on 2 cations at 1.98 Å, -1.23 e", "3 O on 3 cations at 2.15 Å, -1.36 e"], "bottom": ["5 O on 2 cations at 1.99 Å, -1.27 e", "2 O on 4 cations at 2.25 Å, -1.38 e"]}, "cell_A": [[5.062, 0.0, 0.0], [0.0, 10.546, 0.0], [0.0, 0.0, 29.3]], "fractional_positions": {"O": "0.6125 0.9225 0.7607; 0.0501 0.1541 0.7580; 0.5153 0.3697 0.7545; 0.6952 0.6533 0.7483; 0.1350 0.9067 0.6982; 0.0469 0.4211 0.6943; 0.5447 0.1257 0.6878; 0.4545 0.6194 0.6714; 0.6304 0.8655 0.6710; 0.0436 0.1460 0.6688; 0.5150 0.3632 0.6652; 0.8937 0.5655 0.6095; 0.0486 0.8163 0.6059; 0.0288 0.3237 0.6007; 0.9105 0.0554 0.5973; 0.4329 0.1310 0.5901; 0.5003 0.8816 0.5838; 0.4159 0.6274 0.5823; 0.4982 0.3817 0.5815; 0.8788 0.6826 0.5238; 0.8801 0.1890 0.5196; 0.0353 0.9310 0.5168; 0.0322 0.4300 0.5138; 0.4114 0.1151 0.4984; 0.5079 0.8648 0.4977; 0.4295 0.6109 0.4959; 0.4977 0.3649 0.4956; 0.0783 0.7916 0.4415; 0.8782 0.0623 0.4401; 0.8884 0.5576 0.4313; 0.0513 0.3062 0.4284; 0.5475 0.8713 0.4131; 0.4446 0.1313 0.4109; 0.4325 0.6274 0.4080; 0.5159 0.3804 0.4062; 0.0933 0.9448 0.3755; 0.9204 0.6899 0.3480; 0.0499 0.4364 0.3474; 0.9235 0.1742 0.3432; 0.5348 0.8782 0.3265; 0.4524 0.1186 0.3243; 0.4559 0.6260 0.3169; 0.5259 0.3747 0.3155; 0.0004 0.9124 0.2787; 0.0628 0.3207 0.2623; 0.9473 0.6005 0.2563; 0.5065 0.8274 0.2394; 0.5710 0.1198 0.2393", "Zr": "0.4549 0.7899 0.7247; 0.8482 0.0303 0.7223; 0.2742 0.2597 0.7173; 0.6893 0.4903 0.7146; 0.2243 0.9847 0.6318; 0.7300 0.2212 0.6284; 0.2471 0.4818 0.6273; 0.6932 0.7345 0.6202; 0.2345 0.2616 0.5415; 0.6972 0.5069 0.5401; 0.2303 0.7669 0.5393; 0.6960 0.0137 0.5387; 0.7102 0.7286 0.4565; 0.7101 0.2357 0.4558; 0.2302 0.9752 0.4522; 0.2350 0.4788 0.4518; 0.7220 0.0139 0.3725; 0.2611 0.7717 0.3693; 0.6973 0.5231 0.3661; 0.2633 0.2577 0.3660; 0.1936 0.4868 0.2866; 0.7346 0.2316 0.2839; 0.7684 0.7550 0.2813; 0.3666 0.9774 0.2707"}}, "notes_on_the_results": {"doubts": ["Any faces with which it leaves its phase are passed over, so its faces needn't be those that it has at other thicknesses.", "No barrier towards the lower film was calculated, so this one may only rest on a shoulder on the way there.", "The bare film leaves this phase, so the energy of the change from it includes that, and is only rough. "]}, "run_times": ["a crystal's r²SCAN+rVV10 relaxation in VASP, with steps from PET-MAD, 10 runs (12 to 24 atoms): 274 to 1,537 s each on 16 vCPUs (AMD EPYC, Intel Xeon).", "a search of the faces with the learned potential PET-MAD, 5 runs (36 to 72 atoms): 276 to 636 s each on 16 vCPUs (AMD EPYC, Intel Xeon).", "a film's r²SCAN+rVV10 relaxation in VASP, with steps from PET-MAD, 18 runs (36 to 72 atoms): 654 to 2,523 s each on 16 vCPUs (AMD EPYC, Intel Xeon).", "relaxations with the learned potential PET-MAD, 6 runs (36 to 72 atoms): 50 to 106 s each on 8 vCPUs (AMD EPYC, Intel Xeon).", "a film's single points in VASP, in r²SCAN+rVV10, r²SCAN, PBEsol and the LDA, with Bader's charges by critic2, 2 runs (36 to 72 atoms): 558 to 1,801 s each on 16 vCPUs (AMD EPYC).", "a film's one-shot HSE06 single point in VASP, after one in r²SCAN+rVV10, 2 runs (36 to 72 atoms): 393 to 1,056 s each on 16 vCPUs (AMD EPYC).", "a film's HSE06 single point in VASP, after one in r²SCAN+rVV10, 2 runs (36 to 72 atoms): 1,813 to 4,407 s each on 32 vCPUs (AMD EPYC).", "a crystal's single points in VASP, in r²SCAN+rVV10, r²SCAN, PBEsol and the LDA, with Bader's charges by critic2, 2 runs (12 to 24 atoms): 222 to 511 s each on 8 vCPUs (AMD EPYC).", "a crystal's one-shot HSE06 single point in VASP, after one in r²SCAN+rVV10 (24 atoms): 177 s on 16 vCPUs (AMD EPYC).", "a crystal's HSE06 single point in VASP, after one in r²SCAN+rVV10, 3 runs (12 to 24 atoms): 675 to 1,197 s each on 32 vCPUs (AMD EPYC, Intel Xeon).", "a crystal's single points in VASP, in r²SCAN+rVV10, r²SCAN, PBEsol and the LDA, with Bader's charges by critic2, 2 runs (12 atoms): 179 to 240 s each on 16 vCPUs (AMD EPYC).", "a crystal's one-shot HSE06 single point in VASP, after one in r²SCAN+rVV10, 3 runs (12 atoms): 152 to 197 s each on 8 vCPUs (AMD EPYC).", "a crystal's HSE06 single point in VASP, after one in r²SCAN+rVV10 (12 atoms): 718 s on 16 vCPUs (AMD EPYC).", "a crystal's r²SCAN+rVV10 relaxation in VASP, with steps from PET-MAD, 2 runs (12 atoms): 330 to 446 s each on 8 vCPUs (Intel Xeon)."]}